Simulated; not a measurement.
{"formula": "BiMgTaO5", "space_group": "P2_1/c", "property": "refractive index and optical absorption", "method": {"name": "r²SCAN by independent particles, moved to HSE06's gap, without excitons, local fields, phonons or spin–orbit coupling", "program": "dft", "known_error": "In our tests on 54 crystals with direct gaps over 1.2 eV, it missed the refractive index measured below the gap by 3% on average, while Abbe numbers were about a quarter too high, and absorption near the edge was often only half the measured."}, "notes": ["If p, d or f levels of Bi form a band edge, spin–orbit coupling mixes them, which can brighten a weak or forbidden transition, though not one that parity forbids, and can shrink the spread between polarisations.", "The onsets share the error of HSE06's gap. In our tests on 35 oxides of early transition metals to which it gave over 4 eV, HSE06's gap was always wider than the measured one, mostly an edge of absorption, by 1.0 eV on average.", "Coordinates of k are in the reciprocal axes of the conventional cell.", "The remaining notes are on the crystal's structure and ground state.", "With spin–orbit coupling a gap in r²SCAN is usually too narrow, so it needn't be nearer the real one than the gap without."], "caution": "Some of these results are doubtful; see the notes after them.", "values": {"refractive_index_at_long_wavelengths": 1.97, "electronic_permittivity": 3.89, "refractive_index_at_589_nm": 2.02, "refractive_index_at_589_nm_by_polarisation": {"perpendicular to the bc plane": 2.0, "along c": 2.01, "along b": 2.04}, "birefringence_at_long_wavelengths": 0.037, "birefringence_at_589_nm": 0.04, "abbe_number": 31, "onset_of_direct_absorption_at_1_per_μm_eV": 4.98, "onset_above_band_gap_eV": 0.14, "onset_of_direct_absorption_at_10_per_μm_eV": 5.27, "direct_absorption_at_589_nm_per_μm": 0, "efficiency_of_an_ideal_solar_cell_0.5_μm_thick_by_direct_absorption_percent": 0.0}, "structure": {"cell": {"a": 5.346, "b": 11.877, "c": 8.242, "beta": 112.66}, "sites": [["Bi", "4e", 0.0598, 0.0937, 0.1671], ["Mg", "4e", 0.4507, 0.0783, 0.8301], ["Ta", "4e", 0.1843, 0.6427, 0.9691], ["O", "4e", 0.1704, 0.1762, 0.6514], ["O", "4e", 0.2208, 0.5632, 0.173], ["O", "4e", 0.2396, 0.0244, 0.9845], ["O", "4e", 0.3041, 0.5601, 0.8182], ["O", "4e", 0.3257, 0.7127, 0.5194]], "relaxed_in": "r²SCAN", "starting_structure": "a calculated one from the Materials Project"}, "ground_state": {"method": "r²SCAN", "program": "dft", "energy_above_hull_meV_per_atom": 90, "magnetic_order": "none"}, "notes_on_the_results": {"notes": ["Every transition is moved up by 0.76 eV, which makes the least direct gap 4.93 eV, as in HSE06. The band gap in HSE06 is 4.85 eV, and without phonons nothing is absorbed between the two.", "The transition across r²SCAN's least direct gap, at a point near k = (0.1, 0.02, −0.32), is weak: its Kane energy 2|p|²/m is 0.17 eV, as a mean over polarisations. The first transition at that point whose mean Kane energy is 1 eV or more lies 1.10 eV higher.", "Some polarisation reaches 1 per μm at 4.95 eV, and at 5.25 eV all of them do, a spread of 0.30 eV. The first polarisation lies along b and the last along a, 90° apart.", "Up to 12 eV, the mean ε₂, smoothed by 0.1 eV, has peaks of 4.8 at 6.7 eV and 6.0 at 7.8 eV.", "Spin–orbit coupling, which is left out, narrows the least direct gap by 0.29 eV, and may move the onsets by as much.", "The remaining notes are on the crystal's structure and ground state.", "Another structure of this formula, one from the Materials Project in space group Pbca, lies 50 meV per atom below the crystal.", "The ground state's band edges weren't searched for again with spin–orbit coupling, so its gap with that may be too wide.", "Without spin–orbit coupling, a wide gap in r²SCAN of an oxide of Bi is typically within about 10% of the measured edge of absorption."]}, "run_times": {"this_property": ["HSE06 single point with band energies (32 atoms, 12 k-points, bands at 10 k-points): 38 s on 16 vCPUs (AMD EPYC).", "r²SCAN single point with independent-particle optics (32 atoms, 40 k-points, 20-point k-mesh for the optics, 257 bands, k·p interpolation between the k-points): 1.7 min on 16 vCPUs (Intel Xeon).", "r²SCAN single point with independent-particle optics (32 atoms, 40 k-points, 1 k-point for the optics, 77 empty bands): 29 s on 16 vCPUs (Intel Xeon).", "Together these used 45 vCPU-minutes."]}}